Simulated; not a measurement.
{"formula": "Ca2S", "space_group": "R-3m", "property": "band gap", "method": {"name": "HSE06, without phonons or spin–orbit coupling", "program": "dft", "known_error": "In our tests HSE06 closed several narrow gaps, of up to 0.3 eV, and an optical one of 0.75 eV. A zero can also be false where the real crystal has a lower symmetry."}, "notes": ["The calculation keeps the crystal's symmetry, so it could miss a gap that needs orbitals or charges to order, or atoms to pair."], "values": {"band_gap_eV": 0.0}, "structure": {"cell": {"a": 3.968, "c": 39.111}, "sites": [["Ca", "3a", 0, 0, 0], ["Ca", "3b", 0, 0, 0.5], ["Ca", "6c", 0, 0, 0.249], ["S", "6c", 0, 0, 0.3757]], "relaxed_in": "r²SCAN+rVV10", "starting_structure": "a calculated one from the Open Quantum Materials Database"}, "ground_state": {"method": "r²SCAN+rVV10", "program": "dft", "energy_above_hull_meV_per_atom": 61, "band_gap_eV": 0.0, "magnetic_order": "none"}, "run_times": {"this_property": ["HSE06 single point with band energies (6 atoms, 100 k-points, bands at 4 k-points): 15 s on 16 vCPUs (AMD EPYC)."]}}